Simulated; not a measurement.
{"formula": "ScBr3", "space_group": "C2/m", "property": "electric field gradients and quadrupole couplings", "method": {"name": "r²SCAN+rVV10", "program": "dft", "known_error": "In our tests on 74 crystals, 83 quadrupole couplings of various elements lay typically 10% from the measured ones, and within 25% four times in five, though small ones can be far off."}, "notes": ["The gradients are for atoms at rest. Vzz is the tensor's principal value of largest size. A coupling is the size of eQVzz/h, for the isotope's tabulated quadrupole moment Q (Stone, IAEA, INDC(NDS)-0833, 2021). A site's number counts its element's sites in the structure's order.", "The remaining notes are on the crystal's structure and ground state.", "The gap of a halide in r²SCAN+rVV10 is typically 25 to 35% too narrow, by our tests."], "values": {"sites": {"Sc": {"Vzz_1e21_V_per_m2": -0.071, "asymmetry": 0.27, "isotope": "45Sc", "quadrupole_coupling_size_MHz": 0.377, "highest_NQR_line_MHz": 0.08}, "Br1": {"Vzz_1e21_V_per_m2": -12.9, "asymmetry": 0.16, "Vzz_axis": "at 89° to its shortest bond (to Sc)", "isotope": "79Br", "quadrupole_coupling_size_MHz": 96.2, "highest_NQR_line_MHz": 48.3}, "Br2": {"Vzz_1e21_V_per_m2": -12.7, "asymmetry": 0.2, "Vzz_axis": "at 89° to its shortest bond (to Sc)", "isotope": "79Br", "quadrupole_coupling_size_MHz": 94.8, "highest_NQR_line_MHz": 47.7}}}, "structure": {"cell": {"a": 6.662, "b": 11.524, "c": 6.663, "beta": 109.31}, "sites": [["Sc", "4g", 0, 0.1665, 0], ["Br", "4i", 0.2281, 0, 0.2448], ["Br", "8j", 0.2457, 0.1748, 0.7592]], "relaxed_in": "r²SCAN+rVV10", "starting_structure": "a calculated one from the Alexandria database"}, "ground_state": {"method": "r²SCAN+rVV10", "program": "dft", "energy_above_hull_meV_per_atom": 0, "magnetic_order": "none"}, "notes_on_the_results": {"notes": ["By Löwdin's projections, Br1's p orbital along the axis of Vzz holds 1.87 electrons, and the two across it 1.76 each on average; Br2's p orbital along the axis of Vzz holds 1.87 electrons, and the two across it 1.76 each on average. These counts move charge from anions to cations, so they compare only between sites with like neighbours, and to about 0.03 electron. In our tests an imbalance of under 0.2 electron followed the gradient poorly."]}, "run_times": {"this_property": ["r²SCAN+rVV10 single point with electric field gradients (8 atoms, 180 k-points): 24 s on 4 vCPUs (Intel Xeon).", "r²SCAN+rVV10 single point (8 atoms, 180 k-points): 29 s on 4 vCPUs (Intel Xeon).", "Together these used 3.5 vCPU-minutes."]}}